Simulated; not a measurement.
{"formula": "Li3TbAs2", "space_group": "P-3m1", "property": "electric field gradients and quadrupole couplings", "method": {"name": "r²SCAN", "program": "our DFT code", "known_error": "In our tests on 74 crystals, 83 quadrupole couplings of various elements lay typically 10% from the measured ones, and within 25% four times in five, though small ones can be far off."}, "notes": ["The gradients are for atoms at rest. Vzz is the tensor's principal value of largest size. A coupling is the size of eQVzz/h, for the isotope's tabulated quadrupole moment Q (Stone, IAEA, INDC(NDS)-0833, 2021). A site's number counts its element's sites in the structure's order.", "Any hyperfine field from the 4f moments of Tb is left out.", "The remaining notes are on the crystal's structure and ground state.", "Tb is calculated as trivalent, with its 4f electrons held in the core, so their moment and levels are left out. Its PAW file is pslibrary's, regenerated with an added f projector that was set by agreement with VASP."], "caution": "The crystal's structure or ground state is in some doubt; see the notes after the results.", "values": {"sites": {"Li1": {"Vzz_1e21_V_per_m2": -0.032, "asymmetry": 0.0, "isotope": "7Li", "quadrupole_coupling_size_MHz": 0.031, "highest_NQR_line_MHz": 0.015}, "Li2": {"Vzz_1e21_V_per_m2": 0.025, "asymmetry": 0.0, "isotope": "7Li", "quadrupole_coupling_size_MHz": 0.025, "highest_NQR_line_MHz": 0.012}, "Tb": {"Vzz_1e21_V_per_m2": null}, "As": {"Vzz_1e21_V_per_m2": 0.85, "asymmetry": 0.0, "Vzz_axis": "along c (towards a neighbouring Li)", "isotope": "75As", "quadrupole_coupling_size_MHz": 6.38, "highest_NQR_line_MHz": 3.19}}}, "structure": {"cell": {"a": 4.225, "c": 6.792}, "sites": [["Li", "1a", 0, 0, 0], ["Li", "2d", "1/3", "2/3", 0.1463], ["Tb", "1b", 0, 0, 0.5], ["As", "2d", "1/3", "2/3", 0.7516]], "relaxed_in": "r²SCAN", "starting_structure": "a calculated one, made by putting other elements into a structure from the Materials Project or the Crystallography Open Database and relaxing it with the learned potential PET-OMat"}, "ground_state": {"method": "r²SCAN", "program": "our DFT code", "energy_above_hull_meV_per_atom": 0, "magnetic_order_without_4f_moments": "none"}, "notes_on_the_results": {"notes": ["In 10²¹ V/m², Vzz comes out as −2.37 (asymmetry 0.00) at Tb. That isn't given as a value, since the 4f electrons are frozen as a round shell, which leaves out their own gradient.", "By Löwdin's projections, As's p orbital along the axis of Vzz holds 1.51 electrons, and the two across it 1.51 each on average. These counts move charge from anions to cations, so they compare only between sites with like neighbours, and to about 0.03 electron. In our tests an imbalance of under 0.2 electron followed the gradient poorly.", "The remaining notes are on the crystal's structure and ground state.", "In r²SCAN, a gap as narrow as this crystal's is often half the real one, or less."]}, "run_times": {"this_property": ["Our DFT code, r²SCAN single point with electric field gradients (6 atoms, 450 k-points): 9 s on 4 vCPUs (Intel Xeon).", "Our DFT code, r²SCAN single point (6 atoms, 450 k-points): 7 s on 4 vCPUs (Intel Xeon).", "Together these used 64 vCPU-seconds."]}}